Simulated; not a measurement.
{"formula": "ZrMnGa5", "space_group": "P4/mmm", "property": "relaxed structure and formation energy", "method": {"name": "r²SCAN", "program": "dft", "known_error": "On magnetic metals in our tests, it missed measured formation enthalpies by 0.08 eV per atom and volumes by 2% on average. Its competing phases and elements may have used any of our builds. Put on one zero, their energies agreed within 0.13 meV per atom in nine of ten, but about one magnetic run in fifty ended in another state."}, "notes": ["A learned potential took the relaxation's first steps, and DFT finished it. No distortion of lower symmetry was looked for, except any that an order of spins or orbitals brings, so the crystal may be unstable against one.", "The hull is built from a list of measured and predicted phases of these elements, in the same method. Most of those were relaxed by a learned potential and then loosely by DFT, which in a few left the potential's cell as it was.", "In our tests the cohesive energies of 22 transition metals missed by 0.4 eV per atom on average, and a compound carries its elements' errors in proportion.", "The states at the Fermi level are averaged over about 0.1 eV.", "A label such as Ga1 counts that element's sites, in the structure's order.", "The formation energy is relative to ω-Zr (lower in r²SCAN than its usual form), antiferromagnetic δ-Mn (lower in r²SCAN than its usual form) and α-Ga.", "Our list of phases has no other structure of this formula, so none was compared.", "r²SCAN can give a metal moments that are too large, or that the real one lacks, and can choose the wrong order."], "structure": {"cell": {"a": 4.136, "c": 6.804}, "sites": [["Zr", "1a", 0, 0, 0], ["Mn", "1b", 0, 0, 0.5], ["Ga", "1c", 0.5, 0.5, 0], ["Ga", "4i", 0, 0.5, 0.3024]], "relaxed_in": "r²SCAN", "before_relaxation": {"source": "a calculated one from the Alexandria database", "space_group": "P4/mmm", "cell": {"a": 4.131, "c": 6.849}, "sites": [["Zr", "1a", 0, 0, 0], ["Mn", "1b", 0, 0, 0.5], ["Ga", "1c", 0.5, 0.5, 0], ["Ga", "4i", 0, 0.5, 0.3041]]}}, "values": {"formation_energy_eV_per_atom": -0.343, "energy_above_hull_meV_per_atom": 33, "cohesive_energy_eV_per_atom": 3.65, "band_gap_eV": 0.0, "states_at_fermi_level_per_eV_per_atom": 0.27, "unenhanced_sommerfeld_coefficient_mJ_per_K2_per_mol_of_atoms": 0.64, "density_g_per_cm3": 7.06, "volume_Å3_per_atom": 16.62, "magnetic_order": "antiferromagnetic", "kind_of_order_is_decided_in_this_method": true, "net_moment_μB_per_formula_unit": 0.0, "dimensions_of_bonding": 3, "is_polar": false, "nearest_neighbours_Å": {"Mn–Ga": 2.47, "Ga–Ga": 2.69, "Zr–Ga": 2.92}, "neighbours": {"Zr": "12 Ga at 2.92 Å and 2 Mn at 3.40 Å", "Mn": "8 Ga at 2.47 Å and 2 Zr at 3.40 Å", "Ga1": "8 Ga at 2.92 Å and 4 Zr at 2.92 Å [cuboctahedron]", "Ga2": "2 Mn at 2.47 Å, 7 Ga (1 at 2.69 and 6 at 2.92 Å) and 2 Zr at 2.92 Å"}, "lowest_mixture_of_other_formulas": [{"formula": "ZrGa3", "space_group": "I4/mmm", "share_of_atoms": 0.571, "formation_energy_eV_per_atom": -0.521, "structure_is_from": "the Materials Project"}, {"formula": "MnGa4", "space_group": "Im-3m", "share_of_atoms": 0.238, "formation_energy_eV_per_atom": -0.14, "structure_is_from": "the Materials Project"}, {"formula": "MnGa", "space_group": "P4/mmm", "share_of_atoms": 0.191, "formation_energy_eV_per_atom": -0.236, "structure_is_from": "the Materials Project"}], "energy_above_that_mixture_meV_per_atom": 33}, "notes_on_the_results": {"notes": ["The relaxed crystal is itself among the listed phases, one built by analogy with a form of ZrCoGa₅.", "It has no gap, as the valence and conduction bands overlap, by at least 0.63 eV."]}, "run_times": {"relaxation_and_ground_state": ["The learned potential PET-OMat, first guess at the structure, which DFT may not use (7 atoms): 7 s on 4 vCPUs (AMD EPYC).", "r²SCAN single point, 15 runs: from 5 s (7 atoms, 72 k-points, spin-polarised) to 24 s (14 atoms, 200 k-points, spin-polarised, light settings) on 4 vCPUs (AMD EPYC), summing to 3.8 min.", "r²SCAN single point, 5 runs (14 atoms, spin-polarised): from 9 s (192 k-points, light settings) to 18 s (400 k-points) on 16 vCPUs (AMD EPYC), summing to 58 s.", "r²SCAN relaxation, 3 runs (spin-polarised): from 13 s (7 atoms, 384 k-points, 6 steps) to 22 s (14 atoms, 192 k-points, 6 steps) on 16 vCPUs, summing to 55 s.", "r²SCAN single point with band energies, 4 runs (14 atoms, 400 k-points, spin-polarised): from 19 s (bands at 6 k-points) to 50 s (bands at 337 k-points) on 16 vCPUs, summing to 2.4 min.", "Together these used 84 vCPU-minutes."]}}